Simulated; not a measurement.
{"step": "Ru(Cp)* → Ru* + (Cp)*", "covered_by": "Al*, 8 in the cell, or 7.4 a nm²", "abbreviations": {"Cp": "cyclopentadienyl, C5H5"}, "face": "RuAl(100)", "about": "Part of a network of reactions for the thermal atomic layer deposition of RuAl on itself. The slab was cut from the crystal at rev-vdW-DF2's lattice (a = 2.993 Å), and is 8.8 Å thick, with its lowest 57% of atoms held and Al outermost. In rev-vdW-DF2 it had the lowest surface energy of 8 endings of 5 low-index faces that aren't polar, each in its smallest cell, at chemical potentials midway between those of the film's equilibria with its two neighbouring solids. In rev-vdW-DF2's tests of this slab with Cl, CO and an adatom, a finer k-mesh than the energies' moved an energy of adsorption by up to 0.02 eV (0.9%), a wider cell (where the site was the same) by 0.02 eV (0.9%), and more held layers by 0.02 eV (1.2%), where the percentages are of those energies' mean size.", "method": "Plane-wave PAW DFT in our DFT code. rev-vdW-DF2 made the structures and vibrations, from starts that learned potentials proposed, and r²SCAN+rVV10, optB88-vdW and RPBE are single points on those structures. optB88-vdW is close kin to rev-vdW-DF2, so their agreement shows little. RPBE has no dispersion, so it binds large fragments too weakly, to the slab and to each other. A star marks what is adsorbed. Energies are electronic, with no zero-point energy unless they say so. PET-MAD ran with D3 dispersion. The slab is Al48Ru36, with its lowest 48 atoms held, in a cell of 1.07 nm² by 27.5 Å, with a dipole correction. Its k-mesh is 2×2 shifted for structures and 3×3 for energies, which are extrapolated from a Gaussian smearing of 0.2 eV. Each energy had a search for lower electronic states. rev-vdW-DF2's also tested for a magnet, and the other methods have spin only where it found one. In a bond or a structure the slab's atoms are marked (s) and the layer's (l), and z is from the slab's highest atom under the layer alone. Atoms count as bonded within 1.22 times the sum of their covalent radii plus 0.1 Å, and hollows of different stacking aren't told apart. Wavenumbers are with the slab held still, so by the reduced mass the stretch of a bond to one of its atoms is too low, by up to about half where that atom is much the lighter. The layer is held still too, so the stretch of a heavy atom's bond to one of its light atoms can be several times too low. The layer serves as the surface. Its atoms stay near their places in the lowest arrangement found in which all touch the slab, and none of the slab's moves by over about 1.8 Å. Each energy is taken against that layer alone. Whatever the equation names is added to the whole layer. Whether such a layer would form, or last at a process's temperature, isn't tested here. Each reactant and product is at its lowest found, in a cell of its own with the whole layer.", "the_layer_alone_in_rev-vdW-DF2": {"copies_by_their_bonds": {"Al to 4 Al": 4, "Al to 4 Al and 1 Ru": 4}, "contacts_of_bonding_length_between_copies": {"Al–Al": 12}}, "search": "The learned potential PET-MAD began 64 scans, and refined the lowest. DFT tried 3 of its lowest paths, and a lower one may exist. Moves between sites are taken to be faster than the step.", "known_errors": ["Against 15 barriers of small molecules on Ru, Rh, Ir and NiAl, derived from measurements (three are those of functionals that match molecular beams, one of them RPBE), the mean absolute error was 0.41 eV (46% of the mean size) in rev-vdW-DF2, 0.50 (55%) in r²SCAN+rVV10, 0.35 (39%) in optB88-vdW and 0.16 (18%) in RPBE. On average rev-vdW-DF2 put the 7 from the gas 0.56 eV (77%) too low, the 5 splittings on the surface 0.29 eV (31%) too low and the 3 recombinations 0.28 eV (22%) too high. In rev-vdW-DF2, 29 differences between them of over 0.2 eV (0.87 on average) were 58% off, and 86% had the right sign. So rev-vdW-DF2 missed our pass mark (0.2 eV and 25%, with differences under 50% off and 85% right in sign). RPBE met it. Trends between faces are barely tested. No measured case had a halogen, a precursor or a large ligand, or was on Mo or a silicide.", "In all 26 whole reactions that were checked against tabulated enthalpies (of metal halides, carbonyls and RuO₄), all four methods put the way from the gaseous precursor to the film too far uphill, by a mean 1.6 to 1.9 eV a molecule (47% to 57% of the mean size). Their spread doesn't show this error, and how it's shared among the steps is unknown.", "That check is of clean faces. Among spectators only two values were checked, water's binding among O on Ru and CO's barrier to burning among O on Rh (with 0.44 of a layer, against the measured 0.5), and the mean absolute error was 0.18 eV (20% of the mean size) in rev-vdW-DF2, 0.33 (37%) in r²SCAN+rVV10, 0.18 (21%) in optB88-vdW and 0.27 (30%) in RPBE. These are too few for a pass.", "A lower arrangement may exist. A fragment that is no step's reactant has seldom had such a start.", "Of 161 random states and tops on covered faces, a search twice as long from another seed found one lower by over 0.1 eV for 29 (18%), by 1.12 eV at most, and only a higher one for 25. It found one for 1 of the 2 that had none.", "In 14 random cases with no spin in the narrower cells, VASP's r²SCAN+rVV10 gave the saddles' heights over their two ends within 0.008 eV of this program's on average (1.0% of their mean size), and 0.04 eV at worst."], "outcome": "The top is a saddle that was converged on DFT's forces, with a negative curvature along its mode. DFT relaxations from its two sides gave the structures before and after it. Those could stop at 0.05 eV/Å, so either may be a shelf and no true minimum. It's the highest point of a path of several stages, not all of which DFT followed.", "top_above_the_reactants_eV": {"covered": {"rev-vdW-DF2": 2.07, "r²SCAN+rVV10": 2.42, "optB88-vdW": 1.92, "RPBE": 2.11, "range": "0.50 eV, 23% of their mean size (0.50 eV without RPBE)"}}, "top_above_the_products_eV": {"covered": {"rev-vdW-DF2": 0.38, "r²SCAN+rVV10": 0.43, "optB88-vdW": 0.47, "RPBE": 0.1, "range": "0.37 eV, 107% of their mean size (0.09 eV without RPBE)"}}, "reaction_energy_eV": {"covered": {"rev-vdW-DF2": 1.69, "r²SCAN+rVV10": 1.99, "optB88-vdW": 1.45, "RPBE": 2.0, "range": "0.55 eV, 31% of their mean size (0.54 eV without RPBE)", "signs": "agree"}, "clean": {"rev-vdW-DF2": 1.48, "r²SCAN+rVV10": 1.77, "optB88-vdW": 1.34, "RPBE": 1.42}}, "rates": {"about": "By transition-state theory, at kT/h over the highest in free energy of the top and the two sides, with no tunnelling, diffusion or count of equivalent paths. Where two fragments meet, a constant is per site, and is to be multiplied by both coverages. The adsorbate's atoms vibrate harmonically on a rigid slab, with imaginary modes and those under 50 cm⁻¹ raised to that, which understates the entropy of what is loosely bound. They leave out the layer's own vibrations and the entropy of its arrangements.", "°C": [200, 300, 400], "forward": {"rev-vdW-DF2_zero_point_change_to_the_top_eV": -0.07, "rev-vdW-DF2_prefactor_over_the_top_at_300_°C_per_s": "6.5e+12", "log10_rate_constant_per_s": {"rev-vdW-DF2": [-8.5, -4.7, -2.1], "r²SCAN+rVV10": [-12.3, -7.9, -4.8], "optB88-vdW": [-7.0, -3.5, -1.0], "RPBE": [-9.0, -5.1, -2.4], "range": [5.3, 4.4, 3.8], "range_without_RPBE": [5.3, 4.4, 3.8]}}, "backward": {"rev-vdW-DF2_zero_point_change_to_the_top_eV": 0.0, "rev-vdW-DF2_prefactor_over_the_top_at_300_°C_per_s": "6.3e+13", "log10_rate_constant_per_s": {"rev-vdW-DF2": [9.7, 10.5, 11.0], "r²SCAN+rVV10": [9.1, 10.0, 10.6], "optB88-vdW": [8.7, 9.7, 10.3], "RPBE": [12.6, 12.9, 13.1], "range": [3.9, 3.2, 2.8], "range_without_RPBE": [1.0, 0.8, 0.7]}}}, "in_rev-vdW-DF2": {"apart": {"Ru(Cp)*": "Ru to 5 Al", "Ru*": "Ru to 5 Al", "(Cp)*": "C to 1 Al (×3)"}, "along_the_path": {"before": {"eV_against_the_top_on_the_structures_mesh": -0.1, "parting_Ru1–C8_Å": 2.44, "bonded": "Ru to 5 Al; C to 1 Al"}, "top": {"eV_against_the_top_on_the_structures_mesh": 0.0, "parting_Ru1–C8_Å": 3.1, "bonded": "Ru to 5 Al; C to 1 Al"}, "after": {"eV_against_the_top_on_the_structures_mesh": -0.13, "parting_Ru1–C8_Å": 4.03, "bonded": "Ru to 5 Al; C to 1 Al"}}, "at_the_top": {"bonds_to_the_slab_Å": {"Ru1–Al(l)": [2.39, 2.41, 2.41, 2.42], "Ru1–Al(s)": [2.61], "C8–Al(l)": [2.32]}, "own_bonds_Å": {"C2–C4": 1.43, "C4–C6": 1.4, "C6–C8": 1.45, "C2–C10": 1.4, "C8–C10": 1.43}, "bader_charge_e": -3.4, "bader_charges_e": {"Ru1": -2.77, "C2": -0.15, "C4": -0.14, "C6": -0.15, "C8": -0.33, "C10": -0.06}, "work_function_eV": {"the_layer_alone": 4.17, "with_it": 3.97}, "wavenumbers_cm-1": "49i 46 66 142 151 157 177 184 193 557 573 697 722 754 808 813 839 854 964 985 1037 1044 1099 1224 1309 1351 1394 1424 2950 3094 3112 3126 3129", "structure_Å": "Ru1 0.00 0.00 2.71; C2 -4.95 -1.09 4.12; H3 -5.83 -1.71 4.25; C4 -4.91 0.34 4.27; H5 -5.77 0.98 4.44; C6 -3.57 0.74 4.26; H7 -3.19 1.75 4.44; C8 -2.75 -0.43 4.09; H9 -1.70 -0.50 4.43; C10 -3.63 -1.56 4.03; H11 -3.33 -2.60 3.94; Al(s) -0.02 0.00 0.10; Al(l) 2.16 0.35 1.68; Al(l) 0.56 -2.16 1.84; Al(l) -0.49 2.17 1.78; Al(l) -2.23 -0.29 1.83"}}, "notes": ["On the clean face's lowest proposed path DFT found no saddle, as it only rises towards the products, so there is no top to compare."], "run_times": ["a search for a fragment's layers with the learned potential PET-MAD (108 atoms): 731 s on 16 vCPUs (AMD EPYC).", "anneals by molecular dynamics, and relaxations with a learned potential, and not DFT (92 atoms): 118 s on one shared H100.", "relaxations with a learned potential, and not DFT (92 atoms): 1 s on one shared H100.", "rev-vdW-DF2 relaxation of a slab in our DFT code, 5 runs (92 atoms): 37 to 136 s each on 16 vCPUs (AMD EPYC, Intel Xeon).", "rev-vdW-DF2 single point on a slab in our DFT code, with a search for lower electronic states, 4 runs (92 to 103 atoms): 19 to 884 s each on 16 vCPUs (AMD EPYC, Intel Xeon).", "a search for a fragment's poses with the learned potential PET-MAD (103 atoms): 510 s on 16 vCPUs (AMD EPYC).", "a search for a step's saddles with the learned potential PET-MAD (103 atoms): 6,122 s on 16 vCPUs (Intel Xeon).", "rev-vdW-DF2 search for a saddle and its ends in our DFT code, with the learned potential PET-MAD choosing the steps (103 atoms): 3,647 s on 16 vCPUs (Intel Xeon).", "r²SCAN+rVV10 single point on a slab in our DFT code, with a search for lower electronic states, 2 runs (92 to 103 atoms): 140 to 193 s each on 16 vCPUs (AMD EPYC, Intel Xeon).", "optB88-vdW single point on a slab in our DFT code, with a search for lower electronic states, 2 runs (92 to 103 atoms): 40 to 140 s each on 16 vCPUs (AMD EPYC, Intel Xeon).", "RPBE single point on a slab in our DFT code, with a search for lower electronic states, 2 runs (92 to 103 atoms): 49 to 117 s each on 16 vCPUs (Intel Xeon).", "rev-vdW-DF2 force constants of an adsorbate by finite differences in our DFT code, 2 runs (103 atoms): 539 to 674 s each on 16 vCPUs (AMD EPYC, Intel Xeon)."]}